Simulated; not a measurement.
{"step": "CCHCHC(CH)CHC* + O* → CCHCHC(C)CHC* + OH*", "face": "Ru(0001)", "about": "Part of a network of reactions for the thermal atomic layer deposition of Ru on itself. The slab was cut from the crystal at rev-vdW-DF2's lattice (a = 2.711, c = 4.276 Å), and is 6.4 Å thick, with its lowest 50% of atoms held. In rev-vdW-DF2's tests of this slab with Cl, CO and an adatom, a finer k-mesh than the energies' moved an energy of adsorption by up to 0.01 eV (0.5%), a wider cell (where the site was the same) by 0.01 eV (0.6%), and more held layers by 0.07 eV (3.3%), where the percentages are of those energies' mean size.", "method": "Plane-wave PAW DFT in our DFT code. rev-vdW-DF2 made the structures and vibrations, from starts that learned potentials proposed, and r²SCAN+rVV10, optB88-vdW and RPBE are single points on those structures. optB88-vdW is close kin to rev-vdW-DF2, so their agreement shows little, and RPBE has no dispersion, so it binds large fragments too weakly. A star marks what is adsorbed. Each fragment is alone in its cell on a clean face, where a film that grows is crowded and rough. Energies are electronic, with no zero-point energy unless they say so. The slab is Ru64, with its lowest 32 atoms held, in a cell of 1.02 nm² by 25 Å, with a dipole correction. Its k-mesh is 2×2 shifted for structures and 3×3 shifted for energies, which are extrapolated from a Gaussian smearing of 0.2 eV. Each energy had a search for lower electronic states. rev-vdW-DF2's also tested for a magnet, and the other methods have spin only where it found one. Wavenumbers are with the slab held still, so by the reduced mass the stretch of a bond to one of its atoms is too low, by up to about half where that atom is much the lighter. Reactants and products are each at their lowest found, and apart, from runs that aren't among those timed here. Atoms count as bonded within 1.22 times the sum of their covalent radii plus 0.1 Å, and hollows of different stacking aren't told apart.", "search": "The learned potential PET-MAD began 18 scans and 40 guesses with the bonds half made, and refined the lowest, which it also tried at 24 other places. Another learned potential climbed from 32 copies of the lowest tops. DFT tried 3 of the lowest paths, and a lower one may exist. Moves between sites and conformers are taken to be faster than the step. One calculator jumped between all these structures, which is the likely cause of any warning on its trajectory's energy.", "known_errors": ["Against 15 barriers of small molecules on Ru, Rh, Ir and NiAl, derived from measurements (three are those of functionals that match molecular beams, one of them RPBE), the mean absolute error was 0.41 eV (46% of the mean size) in rev-vdW-DF2, 0.50 (55%) in r²SCAN+rVV10, 0.35 (39%) in optB88-vdW and 0.16 (18%) in RPBE. On average rev-vdW-DF2 put the 7 from the gas 0.56 eV (77%) too low, the 5 splittings on the surface 0.29 eV (31%) too low and the 3 recombinations 0.28 eV (22%) too high. In rev-vdW-DF2, 29 differences between them of over 0.2 eV (0.87 on average) were 58% off, and 86% had the right sign. So rev-vdW-DF2 missed our pass mark (0.2 eV and 25%, with differences under 50% off and 85% right in sign). RPBE met it. Trends between faces are barely tested. No measured case had a halogen, a precursor or a large ligand, or was on Mo or a silicide.", "A random 162 steps were searched again on PET-MAD alone, about three times as hard and from another seed. In rev-vdW-DF2 its top was over 0.1 eV lower (about 14% of a typical barrier) in 24, and that much higher in 11. Only 10 of the lower ones were converged saddles that lead to the products, and those were at most 0.5 eV lower.", "As a test of the program alone, VASP made r²SCAN+rVV10 single points on the same structures for 1099 steps of smaller fragments without spin. Its barriers differed from our DFT code's by a mean 0.004 eV (0.6% of their mean size), and by at most 0.03."], "outcome": "The top is a saddle that was converged on DFT's forces, with a negative curvature along its mode. DFT relaxations from its two sides gave the structures before and after it. Those could stop at 0.05 eV/Å, so either may be a shelf and no true minimum.", "top_above_the_reactants_eV": {"rev-vdW-DF2": 1.55, "r²SCAN+rVV10": 1.65, "optB88-vdW": 1.6, "RPBE": 1.58, "range": "0.10 eV, 6% of their mean size (0.10 eV without RPBE)"}, "reaction_energy_eV": {"rev-vdW-DF2": 0.5, "r²SCAN+rVV10": 0.54, "optB88-vdW": 0.52, "RPBE": 0.48, "range": "0.06 eV, 12% of their mean size (0.04 eV without RPBE)", "signs": "agree"}, "rates": {"about": "By transition-state theory, at kT/h over the highest in free energy of the top and the two sides, with no tunnelling, diffusion or count of equivalent paths. Where two fragments meet, a constant is per site, and is to be multiplied by both coverages. The adsorbate's atoms vibrate harmonically on a rigid slab, with imaginary modes and those under 50 cm⁻¹ raised to that, which understates the entropy of what is loosely bound.", "°C": [200, 300, 400], "forward": {"rev-vdW-DF2_zero_point_change_to_the_top_eV": -0.13, "rev-vdW-DF2_prefactor_over_the_top_at_300_°C_per_s": "1.2e+13", "log10_rate_constant_per_s": {"rev-vdW-DF2": [-2.1, 0.6, 2.5], "r²SCAN+rVV10": [-3.2, -0.3, 1.8], "optB88-vdW": [-2.6, 0.2, 2.1], "RPBE": [-2.5, 0.3, 2.2], "range": [1.1, 0.9, 0.7], "range_without_RPBE": [1.1, 0.9, 0.7]}}, "backward": {"rev-vdW-DF2_zero_point_change_to_the_top_eV": -0.13, "rev-vdW-DF2_prefactor_over_the_top_at_300_°C_per_s": "4.3e+12", "log10_rate_constant_per_s": {"rev-vdW-DF2": [2.9, 4.6, 5.8], "r²SCAN+rVV10": [2.2, 4.1, 5.3], "optB88-vdW": [2.5, 4.3, 5.5], "RPBE": [2.2, 4.1, 5.3], "range": [0.7, 0.5, 0.5], "range_without_RPBE": [0.7, 0.5, 0.5]}}}, "in_rev-vdW-DF2": {"apart": {"CCHCHC(CH)CHC*": "C to 3 Ru (×3); C to 1 Ru (×4)", "O*": "O to 3 Ru", "CCHCHC(C)CHC*": "C to 3 Ru (×3); C to 1 Ru (×4)", "OH*": "O to 3 Ru"}, "along_the_path": {"before": {"eV_against_the_top_on_the_structures_mesh": -1.32, "parting_C7–H8_Å": 1.11, "forming_H8–O12_Å": 2.49, "bonded": "C to 3 Ru (×3); C to 1 Ru (×4); O to 3 Ru"}, "top": {"eV_against_the_top_on_the_structures_mesh": 0.0, "parting_C7–H8_Å": 1.57, "forming_H8–O12_Å": 1.3, "bonded": "C to 3 Ru (×3); C to 1 Ru (×4); H to 1 Ru; O to 3 Ru"}, "after": {"eV_against_the_top_on_the_structures_mesh": -0.9, "parting_C7–H8_Å": 4.37, "forming_H8–O12_Å": 0.97, "bonded": "C to 3 Ru (×3); C to 1 Ru (×4); O to 3 Ru"}}, "at_the_top": {"bonds_to_the_slab_Å": {"C1–Ru(s)": [2.01, 2.03, 2.09], "C2–Ru(s)": [2.23], "C4–Ru(s)": [2.24], "C6–Ru(s)": [2.21], "C7–Ru(s)": [2.06, 2.09, 2.11], "H8–Ru(s)": [1.89], "C9–Ru(s)": [2.24], "C11–Ru(s)": [2.0, 2.02, 2.1], "O12–Ru(s)": [2.05, 2.14, 2.18]}, "own_bonds_Å": {"C1–C2": 1.43, "C2–C4": 1.5, "C4–C6": 1.44, "C6–C7": 1.48, "C6–C9": 1.48, "C9–C11": 1.43}, "bader_charge_e": -2.25, "bader_charges_e": {"C1": -0.52, "C2": -0.09, "C4": -0.1, "C6": -0.03, "C7": -0.56, "C9": -0.09, "C11": -0.49, "O12": -0.93}, "work_function_eV": {"clean": 5.3, "with_it": 4.81}, "d_band_centre_of_the_bonded_atoms_when_clean_eV": -1.46, "largest_move_of_a_slab_atom_Å": 0.14, "wavenumbers_cm-1": "1624i 217 265 286 291 336 352 376 419 429 445 482 499 505 510 529 576 617 690 723 765 818 846 887 1018 1107 1128 1137 1232 1252 1282 1335 1428 3012 3020 3050", "structure_Å": "C1 0.00 0.00 1.29; C2 -0.45 1.08 2.11; H3 0.20 1.56 2.85; C4 -1.94 1.23 2.19; H5 -2.50 0.35 2.54; C6 -2.66 2.47 2.11; C7 -3.97 2.41 1.43; H8 -4.80 1.13 1.78; C9 -2.03 3.81 2.13; H10 -1.29 4.07 2.89; C11 -2.71 4.77 1.32; O12 -5.27 -0.03 1.42; Ru(s) -1.39 -0.80 0.04; Ru(s) 1.46 -0.75 0.12; Ru(s) 0.05 1.66 0.01; Ru(s) -2.60 1.59 0.08; Ru(s) -5.41 1.68 0.08; Ru(s) -4.11 3.97 0.10; Ru(s) -1.27 3.95 0.03; Ru(s) -2.66 6.37 0.13; Ru(s) -3.96 -0.80 0.05; Ru(s) -6.80 -0.75 0.10"}}, "run_times": ["a search for a fragment's poses with the learned potential PET-MAD (75 atoms): 227 s on 16 vCPUs (AMD EPYC).", "a search for a step's saddles with the learned potential PET-MAD (76 atoms): 292 s on 16 vCPUs (AMD EPYC).", "rev-vdW-DF2 search for a saddle and its ends in our DFT code, with the learned potential PET-MAD choosing the steps, 2 runs (76 atoms): 312 to 430 s each on 16 vCPUs (AMD EPYC).", "rev-vdW-DF2 relaxation of a slab in our DFT code (64 atoms): 29 s on 16 vCPUs (AMD EPYC).", "rev-vdW-DF2 single point on a slab in our DFT code, with a search for lower electronic states, 3 runs (64 to 76 atoms): 18 to 319 s each on 16 vCPUs (AMD EPYC).", "r²SCAN+rVV10 single point on a slab in our DFT code, with a search for lower electronic states, 2 runs (64 to 76 atoms): 115 to 120 s each on 16 vCPUs (AMD EPYC).", "optB88-vdW single point on a slab in our DFT code, with a search for lower electronic states, 2 runs (64 to 76 atoms): 35 to 44 s each on 16 vCPUs (AMD EPYC).", "RPBE single point on a slab in our DFT code, with a search for lower electronic states, 2 runs (64 to 76 atoms): 31 to 42 s each on 16 vCPUs (AMD EPYC).", "searches for saddles and their ends with a learned potential, and not DFT (76 atoms): 16 s on one shared H100.", "rev-vdW-DF2 force constants of an adsorbate by finite differences in our DFT code, 2 runs (76 atoms): 477 to 581 s each on 16 vCPUs (AMD EPYC)."]}